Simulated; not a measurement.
{"formula": "AgCu2SbS4", "space_group": "I-42m", "property": "point defect", "of": {"defect": "Ho on Ag's site"}, "method": {"name": "HSE06 supercell at one k-point, with the atoms held where r²SCAN left them after a search in PBEsol, and corrected for its size, with the 4f electrons of Ho held in the core, as many as Ho³⁺ has", "program": "VASP 6.6.1, with our DFT code for the band gap and the permittivities, and pydefect 0.10.1 for the correction", "known_error": "This sort of defect wasn't checked systematically, but donors' levels deeper than 0.1 eV were 0.3 eV from measured ones on average, and anion vacancies' 0.5 eV; any level at which the 4f shell of Ho gains or loses an electron is missing, and so is any charge that needs one; those tests had no host whose gap r²SCAN closes."}, "notes": ["Charges from +2 to 0 were calculated, in a supercell of 48 atoms whose images lie 10.3 Å apart. There, at one mean-value k-point, away from Γ, VASP relaxed eleven defect structures with PBEsol, and then, with r²SCAN, the best at each charge that the defect held. A relaxation stops, often at its first step in the second functional, once it is predicted to gain under 4 meV more in the first or 8 meV in the second, and that gain is counted. One that runs out of steps may have up to 50 meV left. The size correction (after Kumagai and Oba) uses a static permittivity of 14.9 to 19.5 by axis, from our DFT code's perturbation theory with r²SCAN. That functional gives this crystal next to no gap, so the permittivity is a rough one, from a coarse k-mesh that avoids the points of high symmetry.", "The 4f electrons of Ho are held in the core, so any band edge, level or trapping that they would bring is left out.", "Only the nearest neighbours are listed, so longer bonds may be left out.", "The values leave out spin–orbit coupling.", "The remaining notes are on the crystal's structure and ground state.", "r²SCAN puts Cu's and Ag's filled d levels too high, so such a compound's gap is typically 0.6 to 1.1 eV too narrow, and can close."], "caution": "Some of these results are doubtful; see the notes after them.", "structure": {"cell": {"a": 5.579, "c": 10.71}, "sites": [["Ag", "2a", 0, 0, 0], ["Cu", "4d", 0, 0.5, 0.25], ["Sb", "2b", 0, 0, 0.5], ["S", "8i", 0.2402, 0.2402, 0.3603]], "relaxed_in": "r²SCAN", "starting_structure": "a calculated one from the Alexandria database"}, "values": {"host_band_gap_eV": 0.71}, "ground_state": {"method": "r²SCAN", "program": "our DFT code", "energy_above_hull_meV_per_atom": 18, "magnetic_order": "none"}, "notes_on_the_results": {"notes": ["VASP then ran HSE06 on three of the defect's structures and on the perfect cell, with the atoms held. Those are the states that were stable in r²SCAN or might become so, and the hybrid hasn't tested any other charge. The valence-band top is the perfect cell's highest level, moved by r²SCAN's step from its k-point to the true top, and the gap of 0.7 eV is HSE06's by our DFT code.", "As the Fermi level rises through the gap, the defect's charge seems to go from +2 to +1, then 0. (+2/+1) isn't settled: at a charge of +1, not every starting structure settled in the search for a distortion that traps its electron. (+1/0) isn't settled: at a charge of +1, not every starting structure settled in the search for a distortion that traps its electron. It isn't known whether the defect can turn negative.", "Counting from the valence-band top, the study from r²SCAN's energies, in the same gap, has (+2/0) at 0.55 eV.", "At a charge of +2, it has 4 S at 2.62 Å, where Ag had 4 S at 2.54 Å.", "These further numbers aren't settled. By HSE06's own states, at +2, +1 and 0, the metastable (+1/0) lies 0.07 eV below the conduction-band bottom, and (+2/+1) lies 0.12 eV inside the conduction band.", "In r²SCAN the crystal's bands meet or nearly do, so its step to the valence-band top is rough."]}, "run_times": {"this_property": ["Our DFT code, r²SCAN single point (8 atoms, 75 k-points): 9 s on 4 vCPUs (AMD EPYC).", "Our DFT code, HSE06 single point with band energies, 2 runs (8 atoms, 5×5×5 k-mesh): 37 s (bands at 2 k-points) and 1.8 min (bands at 3 k-points) on 16 vCPUs (AMD EPYC).", "Our DFT code, HSE06 single point (8 atoms, 5×5×5 k-mesh): 39 s on 16 vCPUs (AMD EPYC).", "Our DFT code, r²SCAN single point with band energies (8 atoms, 147 k-points, bands at 4 k-points): 6 s on 4 vCPUs (AMD EPYC 9R45).", "Our DFT code, r²SCAN DFPT permittivity and Born charges with their ground state (8 atoms, 75 k-points): 9.4 min on 4 vCPUs (Intel Xeon 6975P-C).", "Our DFT code, r²SCAN DFPT Γ-point phonons with their ground state (8 atoms, 75 k-points): 47 min on 4 vCPUs (Intel Xeon Platinum 8259CL).", "pydefect, finite-size charge corrections, 10 runs: 2 to 3 s each on 4 vCPUs, summing to 23 s.", "Its runs, timed or not, include those on the perfect crystal, and the semilocal search for the defect's structures."]}}